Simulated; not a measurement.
{"formula": "Zr5Sn3N", "space_group": "P6_3/mcm", "property": "surface energy and work function", "of": {"face": "(1 0 -1 0)", "termination": "Sn, with Zr at 0.53 Å beneath it as cut"}, "method": {"name": "r²SCAN on a slab", "program": "dft", "known_error": "In our r²SCAN tests, work functions were 0.2 eV too low on average and up to 0.7 (37 faces of 16 crystals), and five elements' mean surface energies within 21% of measurement; compounds' are untested."}, "notes": ["The surface stress is rough: in our test on one face of a metal, it went from 0.8 to 1.9 N/m with the mesh and the thickness.", "The cut breaks 24.6 Zr–Sn (2.95 to 3.16 Å), 16.4 Zr–Zr (3.69 Å) and 8.2 Sn–Sn (3.30 Å) bonds per nm², for the two new faces together.", "The slab is bare and stoichiometric. A learned potential (PET-OMat) chose its cut and starting positions, from which r²SCAN relaxed it. A reconstruction may have been missed, and no other thickness was tried.", "The values leave out spin–orbit coupling."], "structure": {"cell": {"a": 8.451, "c": 5.781}, "sites": [["Zr", "4d", "1/3", "2/3", 0], ["Zr", "6g", 0.2205, 0, 0.25], ["Sn", "6g", 0.5946, 0, 0.25], ["N", "2b", 0, 0, 0]], "relaxed_in": "r²SCAN", "starting_structure": "a calculated one from the Materials Project", "slab": {"atoms": 36, "thickness_A": 14.6, "surface_cell": {"a": 5.78, "b": 8.45, "gamma": 90.0}}}, "values": {"surface_energy_J_per_m2": 1.47, "work_function_eV": 4.21, "tensile_surface_stress_averaged_over_directions_N_per_m": 3.3, "outer_atoms_move_out_from_slab_middle_A": {"Sn": 0.04}}, "ground_state": {"method": "r²SCAN", "program": "dft", "energy_above_hull_meV_per_atom": 0, "magnetic_order": "none"}, "run_times": {"this_property": ["The learned potential PET-OMat, first guess at the structure, which DFT may not use (18 atoms): 9 s on 4 vCPUs (Intel Xeon).", "The learned potential PET-OMat, screening and relaxations of candidate slabs, 4 runs (at most 112 atoms): from 67 s (1 face) to 5.2 min (12 faces) on 16 vCPUs (AMD EPYC), summing to 9.0 min.", "r²SCAN relaxation in a fixed cell, 6 runs (cell with vacuum): from 26 s (36 atoms, 25 k-points, 4 steps) to 8.4 min (108 atoms, 12 k-points, 6 steps) on 16 vCPUs, summing to 19 min.", "r²SCAN single point, 12 runs: from 14 s (18 atoms, 588 k-points) to 6.6 min (108 atoms, 24 k-points, cell with vacuum) on 16 vCPUs (AMD EPYC), summing to 24 min.", "Together these used 14 vCPU-hours.", "These runs were for 6 cuts of its faces together."]}}